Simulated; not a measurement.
{"formula": "HfNi6Si4", "space_group": "P-6m2", "property": "band gap", "method": {"name": "HSE06, without phonons or spin–orbit coupling", "program": "dft", "known_error": "In our tests HSE06 closed several narrow gaps, of up to 0.3 eV, and an optical one of 0.75 eV. A zero can also be false where the real crystal has a lower symmetry."}, "values": {"band_gap_eV": 0.0}, "structure": {"cell": {"a": 6.523, "c": 3.567}, "sites": [["Hf", "1a", 0, 0, 0], ["Ni", "3j", 0.5346, 0.4654, 0], ["Ni", "3k", 0.2012, 0.7988, 0.5], ["Si", "1c", "1/3", "2/3", 0], ["Si", "3k", 0.8074, 0.1926, 0.5]], "relaxed_in": "r²SCAN", "starting_structure": "a calculated one from the Alexandria database"}, "ground_state": {"method": "r²SCAN", "program": "dft", "energy_above_hull_meV_per_atom": 0, "band_gap_eV": 0.0, "band_gap_with_spin_orbit_eV": 0.0, "magnetic_order": "none"}, "run_times": {"this_property": ["HSE06 single point with band energies (11 atoms, 128 k-points, bands at 4 k-points): 53 s on 16 vCPUs (AMD EPYC)."]}}